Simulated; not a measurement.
{"series": "on α-cristobalite SiO₂(101) with 4.9 single silanols per nm²: first Zr(NEtMe)₄ binds at O–H and loses NEtMe as HNEtMe; and in this step HY replaces the grafted group's NEtMe with Y, releasing HNEtMe", "what_changes": "the molecule HY", "about": "These values are gathered from the members' own records, and the series may have further members that aren't given here. A pair of members is compared in the methods that have both. The methods disagree on it if two put it in opposite orders, each by more than any stated margin, and it's otherwise too close to tell if one is within that margin. Signs are counted likewise. A percentage is null where the mean size is within the margin. Agreement between methods doesn't show that they're right.", "quantities": [{"quantity": "the barrier from the lowest earlier minimum on the surface to the saddle, in eV", "methods_and_checks": [{"for": ["H₂"], "about": "Plane-wave PAW DFT on slabs in VASP 6.6.1, with no zero-point terms. A learned potential proposed the structures, r²SCAN+rVV10 converged them, and any other method is a single point on those. This sort of step missed our check against measurements. Against 4 measured apparent activation energies, of silanes with silica's OH and of water with Al–CH₃, with zero-point terms added, r²SCAN+rVV10 was off by 0.27 eV on average (31% of their mean size), and too low in 2. On the same structures the error was 0.26 eV (30%) in HSE06-D3(BJ), 0.28 eV (33%) in rev-vdW-DF2, 0.48 eV (56%) in RPBE. Of 5 differences over 0.3 eV between those cases, r²SCAN+rVV10 had the right sign in 3, and was off by 0.45 eV (55%) on average. One reference was measured in supercritical CO₂, and one is our slope through two measured rates. No barrier of a metal precursor, or on a nitride, was checked. As a rough test of energies, one molecule's ligand exchanges in r²SCAN+rVV10 released this share of a whole cycle's measured heat, which includes the film's condensation: 72% for Al₂O₃. These checks, and any counts of repeated searches, are from calculations in our DFT code, another code. On our DFT code's structures for 81 cases, VASP's barriers and energies differed from that code's by a mean 0.016 eV in r²SCAN+rVV10 (1.4% of their mean size), by 0.009 eV or less in HSE06-D3(BJ) and RPBE (under 1%), and by 0.031 eV in rev-vdW-DF2 (3%). In the 38 quickest of 64 cases that were repeated whole, r²SCAN+rVV10's values differed by a median 0.013 eV (1%). But three of those searches ended with another path or site, and had values up to fourfold, or 1.5 eV, apart. RPBE has no dispersion term, so can put a state that dispersion binds, as it does a large adsorbed molecule, far too high. The methods' agreement is therefore also counted without it."}, {"for": ["H₂O₂", "H₂S", "N₂H₄"], "about": "Plane-wave PAW DFT on slabs in VASP 6.6.1, with no zero-point terms. A learned potential proposed the structures, r²SCAN+rVV10 converged them, and any other method is a single point on those. This sort of step missed our check against measurements. Against 4 measured apparent activation energies, of silanes with silica's OH and of water with Al–CH₃, with zero-point terms added, r²SCAN+rVV10 was off by 0.27 eV on average (31% of their mean size), and too low in 2. On the same structures the error was 0.26 eV (30%) in HSE06-D3(BJ), 0.28 eV (33%) in rev-vdW-DF2, 0.48 eV (56%) in RPBE. Of 5 differences over 0.3 eV between those cases, r²SCAN+rVV10 had the right sign in 3, and was off by 0.45 eV (55%) on average. One reference was measured in supercritical CO₂, and one is our slope through two measured rates. No barrier of a metal precursor, or on a nitride, was checked. As a rough test of energies, one molecule's ligand exchanges in r²SCAN+rVV10 released this share of a whole cycle's measured heat, which includes the film's condensation: 72% for Al₂O₃. These checks, and any counts of repeated searches, are from calculations in our DFT code, another code. On our DFT code's structures for 81 cases, VASP's barriers and energies differed from that code's by a mean 0.016 eV in r²SCAN+rVV10 (1.4% of their mean size), by 0.009 eV or less in HSE06-D3(BJ) and RPBE (under 1%), and by 0.031 eV in rev-vdW-DF2 (3%). In the 38 quickest of 64 cases that were repeated whole, r²SCAN+rVV10's values differed by a median 0.013 eV (1%). But three of those searches ended with another path or site, and had values up to fourfold, or 1.5 eV, apart. RPBE has no dispersion term, so can put a state that dispersion binds, as it does a large adsorbed molecule, far too high. The methods' agreement is therefore also counted without it. A value “on a cluster” is a hybrid's on the slab, corrected to the named method on a cluster that is cut from it, and so isn't independent of that hybrid's."}], "members": [{"member": "H₂", "note": "Its own record lists a doubt.", "r²SCAN+rVV10": 0.97, "HSE06-D3(BJ)": 1.01, "rev-vdW-DF2": 1.04, "RPBE": 1.01}, {"member": "H₂O₂", "note": "No saddle was found, and the barrier is unknown."}, {"member": "H₂S", "note": "Its own record lists a doubt. Its barrier is out of a deeper well, in which a bond has already changed.", "r²SCAN+rVV10": 0.47, "HSE06-D3(BJ)": 0.6, "rev-vdW-DF2": 0.5, "RPBE": 0.73, "ωB97M-V on a cluster": 0.71}, {"member": "N₂H₄", "note": "Its own record lists a doubt.", "r²SCAN+rVV10": 0.7, "HSE06-D3(BJ)": 0.81, "rev-vdW-DF2": 0.77, "RPBE": 0.96, "ωB97M-V on a cluster": 0.84}], "agreement": {"margin": 0.03, "all methods but RPBE and ωB97M-V on a cluster": {"on_each_member's_sign": {"agree": 3, "disagree": 0}, "on_each_pair's_order": {"agree": 3, "disagree": 0}}, "all methods": {"on_each_member's_sign": {"agree": 3, "disagree": 0}, "on_each_pair's_order": {"agree": 3, "disagree": 0}}, "HSE06-D3(BJ) against r²SCAN+rVV10": {"on_each_member's_sign": {"agree": 3, "disagree": 0}, "on_each_pair's_order": {"agree": 3, "disagree": 0}, "mean_difference": 0.0933, "mean_absolute_difference_as_percent_of_the_mean_size": 13.1, "mean_absolute_difference_in_changes_between_members_as_percent_of_their_mean_size": 18.0}, "rev-vdW-DF2 against r²SCAN+rVV10": {"on_each_member's_sign": {"agree": 3, "disagree": 0}, "on_each_pair's_order": {"agree": 3, "disagree": 0}, "mean_difference": 0.0567, "mean_absolute_difference_as_percent_of_the_mean_size": 7.9, "mean_absolute_difference_in_changes_between_members_as_percent_of_their_mean_size": 8.0}, "RPBE against r²SCAN+rVV10": {"on_each_member's_sign": {"agree": 3, "disagree": 0}, "on_each_pair's_order": {"agree": 3, "disagree": 0}, "mean_difference": 0.187, "mean_absolute_difference_as_percent_of_the_mean_size": 26.2, "mean_absolute_difference_in_changes_between_members_as_percent_of_their_mean_size": 44.0}, "ωB97M-V on a cluster against r²SCAN+rVV10": {"on_each_member's_sign": {"agree": 2, "disagree": 0}, "on_each_pair's_order": {"agree": 1, "disagree": 0}, "mean_difference": 0.19, "mean_absolute_difference_as_percent_of_the_mean_size": 32.5, "mean_absolute_difference_in_changes_between_members_as_percent_of_their_mean_size": 43.5}}}, {"quantity": "the largest rise on the whole way from the reactants to the products, any desorption included, in eV", "methods_and_checks": [{"for": ["H₂"], "about": "Plane-wave PAW DFT on slabs in VASP 6.6.1, with no zero-point terms. A learned potential proposed the structures, r²SCAN+rVV10 converged them, and any other method is a single point on those. This sort of step missed our check against measurements. Against 4 measured apparent activation energies, of silanes with silica's OH and of water with Al–CH₃, with zero-point terms added, r²SCAN+rVV10 was off by 0.27 eV on average (31% of their mean size), and too low in 2. On the same structures the error was 0.26 eV (30%) in HSE06-D3(BJ), 0.28 eV (33%) in rev-vdW-DF2, 0.48 eV (56%) in RPBE. Of 5 differences over 0.3 eV between those cases, r²SCAN+rVV10 had the right sign in 3, and was off by 0.45 eV (55%) on average. One reference was measured in supercritical CO₂, and one is our slope through two measured rates. No barrier of a metal precursor, or on a nitride, was checked. As a rough test of energies, one molecule's ligand exchanges in r²SCAN+rVV10 released this share of a whole cycle's measured heat, which includes the film's condensation: 72% for Al₂O₃. These checks, and any counts of repeated searches, are from calculations in our DFT code, another code. On our DFT code's structures for 81 cases, VASP's barriers and energies differed from that code's by a mean 0.016 eV in r²SCAN+rVV10 (1.4% of their mean size), by 0.009 eV or less in HSE06-D3(BJ) and RPBE (under 1%), and by 0.031 eV in rev-vdW-DF2 (3%). In the 38 quickest of 64 cases that were repeated whole, r²SCAN+rVV10's values differed by a median 0.013 eV (1%). But three of those searches ended with another path or site, and had values up to fourfold, or 1.5 eV, apart. RPBE has no dispersion term, so can put a state that dispersion binds, as it does a large adsorbed molecule, far too high. The methods' agreement is therefore also counted without it."}, {"for": ["H₂O₂", "H₂S", "N₂H₄"], "about": "Plane-wave PAW DFT on slabs in VASP 6.6.1, with no zero-point terms. A learned potential proposed the structures, r²SCAN+rVV10 converged them, and any other method is a single point on those. This sort of step missed our check against measurements. Against 4 measured apparent activation energies, of silanes with silica's OH and of water with Al–CH₃, with zero-point terms added, r²SCAN+rVV10 was off by 0.27 eV on average (31% of their mean size), and too low in 2. On the same structures the error was 0.26 eV (30%) in HSE06-D3(BJ), 0.28 eV (33%) in rev-vdW-DF2, 0.48 eV (56%) in RPBE. Of 5 differences over 0.3 eV between those cases, r²SCAN+rVV10 had the right sign in 3, and was off by 0.45 eV (55%) on average. One reference was measured in supercritical CO₂, and one is our slope through two measured rates. No barrier of a metal precursor, or on a nitride, was checked. As a rough test of energies, one molecule's ligand exchanges in r²SCAN+rVV10 released this share of a whole cycle's measured heat, which includes the film's condensation: 72% for Al₂O₃. These checks, and any counts of repeated searches, are from calculations in our DFT code, another code. On our DFT code's structures for 81 cases, VASP's barriers and energies differed from that code's by a mean 0.016 eV in r²SCAN+rVV10 (1.4% of their mean size), by 0.009 eV or less in HSE06-D3(BJ) and RPBE (under 1%), and by 0.031 eV in rev-vdW-DF2 (3%). In the 38 quickest of 64 cases that were repeated whole, r²SCAN+rVV10's values differed by a median 0.013 eV (1%). But three of those searches ended with another path or site, and had values up to fourfold, or 1.5 eV, apart. RPBE has no dispersion term, so can put a state that dispersion binds, as it does a large adsorbed molecule, far too high. The methods' agreement is therefore also counted without it. A value “on a cluster” is a hybrid's on the slab, corrected to the named method on a cluster that is cut from it, and so isn't independent of that hybrid's."}], "members": [{"member": "H₂", "note": "Its own record lists a doubt.", "r²SCAN+rVV10": 1.46, "HSE06-D3(BJ)": 1.29, "rev-vdW-DF2": 1.44, "RPBE": 1.03}, {"member": "H₂O₂", "note": "No saddle was found, and the barrier is unknown."}, {"member": "H₂S", "note": "Its own record lists a doubt. Its barrier is out of a deeper well, in which a bond has already changed.", "r²SCAN+rVV10": 1.17, "HSE06-D3(BJ)": 1.12, "rev-vdW-DF2": 1.13, "RPBE": 0.73, "ωB97M-V on a cluster": 1.23}, {"member": "N₂H₄", "note": "Its own record lists a doubt.", "r²SCAN+rVV10": 0.7, "HSE06-D3(BJ)": 0.81, "rev-vdW-DF2": 0.77, "RPBE": 0.96, "ωB97M-V on a cluster": 0.84}], "agreement": {"margin": 0.03, "all methods but RPBE and ωB97M-V on a cluster": {"on_each_member's_sign": {"agree": 3, "disagree": 0}, "on_each_pair's_order": {"agree": 3, "disagree": 0}}, "all methods": {"on_each_member's_sign": {"agree": 3, "disagree": 0}, "on_each_pair's_order": {"agree": 2, "disagree": 1}}, "HSE06-D3(BJ) against r²SCAN+rVV10": {"on_each_member's_sign": {"agree": 3, "disagree": 0}, "on_each_pair's_order": {"agree": 3, "disagree": 0}, "mean_difference": -0.0367, "mean_absolute_difference_as_percent_of_the_mean_size": 9.9, "mean_absolute_difference_in_changes_between_members_as_percent_of_their_mean_size": 36.8}, "rev-vdW-DF2 against r²SCAN+rVV10": {"on_each_member's_sign": {"agree": 3, "disagree": 0}, "on_each_pair's_order": {"agree": 3, "disagree": 0}, "mean_difference": 0.00333, "mean_absolute_difference_as_percent_of_the_mean_size": 3.9, "mean_absolute_difference_in_changes_between_members_as_percent_of_their_mean_size": 14.5}, "RPBE against r²SCAN+rVV10": {"on_each_member's_sign": {"agree": 3, "disagree": 0}, "on_each_pair's_order": {"agree": 2, "disagree": 1}, "mean_difference": -0.203, "mean_absolute_difference_as_percent_of_the_mean_size": 33.9, "mean_absolute_difference_in_changes_between_members_as_percent_of_their_mean_size": 92.1}, "ωB97M-V on a cluster against r²SCAN+rVV10": {"on_each_member's_sign": {"agree": 2, "disagree": 0}, "on_each_pair's_order": {"agree": 1, "disagree": 0}, "mean_difference": 0.1, "mean_absolute_difference_as_percent_of_the_mean_size": 10.7, "mean_absolute_difference_in_changes_between_members_as_percent_of_their_mean_size": 17.0}}}, {"quantity": "the saddle's energy from the gas, in eV", "methods_and_checks": [{"for": ["H₂"], "about": "Plane-wave PAW DFT on slabs in VASP 6.6.1, with no zero-point terms. A learned potential proposed the structures, r²SCAN+rVV10 converged them, and any other method is a single point on those. This sort of step missed our check against measurements. Against 4 measured apparent activation energies, of silanes with silica's OH and of water with Al–CH₃, with zero-point terms added, r²SCAN+rVV10 was off by 0.27 eV on average (31% of their mean size), and too low in 2. On the same structures the error was 0.26 eV (30%) in HSE06-D3(BJ), 0.28 eV (33%) in rev-vdW-DF2, 0.48 eV (56%) in RPBE. Of 5 differences over 0.3 eV between those cases, r²SCAN+rVV10 had the right sign in 3, and was off by 0.45 eV (55%) on average. One reference was measured in supercritical CO₂, and one is our slope through two measured rates. No barrier of a metal precursor, or on a nitride, was checked. As a rough test of energies, one molecule's ligand exchanges in r²SCAN+rVV10 released this share of a whole cycle's measured heat, which includes the film's condensation: 72% for Al₂O₃. These checks, and any counts of repeated searches, are from calculations in our DFT code, another code. On our DFT code's structures for 81 cases, VASP's barriers and energies differed from that code's by a mean 0.016 eV in r²SCAN+rVV10 (1.4% of their mean size), by 0.009 eV or less in HSE06-D3(BJ) and RPBE (under 1%), and by 0.031 eV in rev-vdW-DF2 (3%). In the 38 quickest of 64 cases that were repeated whole, r²SCAN+rVV10's values differed by a median 0.013 eV (1%). But three of those searches ended with another path or site, and had values up to fourfold, or 1.5 eV, apart. RPBE has no dispersion term, so can put a state that dispersion binds, as it does a large adsorbed molecule, far too high. The methods' agreement is therefore also counted without it."}, {"for": ["H₂O₂", "H₂S", "N₂H₄"], "about": "Plane-wave PAW DFT on slabs in VASP 6.6.1, with no zero-point terms. A learned potential proposed the structures, r²SCAN+rVV10 converged them, and any other method is a single point on those. This sort of step missed our check against measurements. Against 4 measured apparent activation energies, of silanes with silica's OH and of water with Al–CH₃, with zero-point terms added, r²SCAN+rVV10 was off by 0.27 eV on average (31% of their mean size), and too low in 2. On the same structures the error was 0.26 eV (30%) in HSE06-D3(BJ), 0.28 eV (33%) in rev-vdW-DF2, 0.48 eV (56%) in RPBE. Of 5 differences over 0.3 eV between those cases, r²SCAN+rVV10 had the right sign in 3, and was off by 0.45 eV (55%) on average. One reference was measured in supercritical CO₂, and one is our slope through two measured rates. No barrier of a metal precursor, or on a nitride, was checked. As a rough test of energies, one molecule's ligand exchanges in r²SCAN+rVV10 released this share of a whole cycle's measured heat, which includes the film's condensation: 72% for Al₂O₃. These checks, and any counts of repeated searches, are from calculations in our DFT code, another code. On our DFT code's structures for 81 cases, VASP's barriers and energies differed from that code's by a mean 0.016 eV in r²SCAN+rVV10 (1.4% of their mean size), by 0.009 eV or less in HSE06-D3(BJ) and RPBE (under 1%), and by 0.031 eV in rev-vdW-DF2 (3%). In the 38 quickest of 64 cases that were repeated whole, r²SCAN+rVV10's values differed by a median 0.013 eV (1%). But three of those searches ended with another path or site, and had values up to fourfold, or 1.5 eV, apart. RPBE has no dispersion term, so can put a state that dispersion binds, as it does a large adsorbed molecule, far too high. The methods' agreement is therefore also counted without it. A value “on a cluster” is a hybrid's on the slab, corrected to the named method on a cluster that is cut from it, and so isn't independent of that hybrid's."}], "members": [{"member": "H₂", "note": "Its own record lists a doubt.", "r²SCAN+rVV10": 0.88, "HSE06-D3(BJ)": 0.91, "rev-vdW-DF2": 0.93, "RPBE": 1.03}, {"member": "H₂O₂", "note": "No saddle was found, and the barrier is unknown."}, {"member": "H₂S", "note": "Its own record lists a doubt. Its barrier is out of a deeper well, in which a bond has already changed.", "r²SCAN+rVV10": -0.16, "HSE06-D3(BJ)": -0.19, "rev-vdW-DF2": -0.16, "RPBE": 0.34, "ωB97M-V on a cluster": -0.13}, {"member": "N₂H₄", "note": "Its own record lists a doubt.", "r²SCAN+rVV10": -0.24, "HSE06-D3(BJ)": -0.07, "rev-vdW-DF2": -0.15, "RPBE": 0.66, "ωB97M-V on a cluster": 0.01}], "agreement": {"margin": 0.03, "all methods but RPBE and ωB97M-V on a cluster": {"on_each_member's_sign": {"agree": 3, "disagree": 0}, "on_each_pair's_order": {"agree": 2, "disagree": 1}}, "all methods": {"on_each_member's_sign": {"agree": 1, "disagree": 2}, "on_each_pair's_order": {"agree": 2, "disagree": 1}}, "HSE06-D3(BJ) against r²SCAN+rVV10": {"on_each_member's_sign": {"agree": 3, "disagree": 0}, "on_each_pair's_order": {"agree": 2, "disagree": 1}, "mean_difference": 0.0567, "mean_absolute_difference_as_percent_of_the_mean_size": 18.0, "mean_absolute_difference_in_changes_between_members_as_percent_of_their_mean_size": 17.9}, "rev-vdW-DF2 against r²SCAN+rVV10": {"on_each_member's_sign": {"agree": 3, "disagree": 0}, "on_each_pair's_order": {"agree": 2, "disagree": 0, "too_close_to_tell": 1}, "mean_difference": 0.0467, "mean_absolute_difference_as_percent_of_the_mean_size": 10.9, "mean_absolute_difference_in_changes_between_members_as_percent_of_their_mean_size": 8.0}, "RPBE against r²SCAN+rVV10": {"on_each_member's_sign": {"agree": 1, "disagree": 2}, "on_each_pair's_order": {"agree": 2, "disagree": 1}, "mean_difference": 0.517, "mean_absolute_difference_as_percent_of_the_mean_size": 121.1, "mean_absolute_difference_in_changes_between_members_as_percent_of_their_mean_size": 67.0}, "ωB97M-V on a cluster against r²SCAN+rVV10": {"on_each_member's_sign": {"agree": 1, "disagree": 0, "too_close_to_tell": 1}, "on_each_pair's_order": {"agree": 0, "disagree": 1}, "mean_difference": 0.14, "mean_absolute_difference_as_percent_of_the_mean_size": 70.0, "mean_absolute_difference_in_changes_between_members_as_percent_of_their_mean_size": 275.0}}}, {"quantity": "the adsorption energy, in eV", "methods_and_checks": [{"for": ["H₂"], "about": "Plane-wave PAW DFT on slabs in VASP 6.6.1, with no zero-point terms. A learned potential proposed the structures, r²SCAN+rVV10 converged them, and any other method is a single point on those. This sort of step missed our check against measurements. Against 4 measured apparent activation energies, of silanes with silica's OH and of water with Al–CH₃, with zero-point terms added, r²SCAN+rVV10 was off by 0.27 eV on average (31% of their mean size), and too low in 2. On the same structures the error was 0.26 eV (30%) in HSE06-D3(BJ), 0.28 eV (33%) in rev-vdW-DF2, 0.48 eV (56%) in RPBE. Of 5 differences over 0.3 eV between those cases, r²SCAN+rVV10 had the right sign in 3, and was off by 0.45 eV (55%) on average. One reference was measured in supercritical CO₂, and one is our slope through two measured rates. No barrier of a metal precursor, or on a nitride, was checked. As a rough test of energies, one molecule's ligand exchanges in r²SCAN+rVV10 released this share of a whole cycle's measured heat, which includes the film's condensation: 72% for Al₂O₃. These checks, and any counts of repeated searches, are from calculations in our DFT code, another code. On our DFT code's structures for 81 cases, VASP's barriers and energies differed from that code's by a mean 0.016 eV in r²SCAN+rVV10 (1.4% of their mean size), by 0.009 eV or less in HSE06-D3(BJ) and RPBE (under 1%), and by 0.031 eV in rev-vdW-DF2 (3%). In the 38 quickest of 64 cases that were repeated whole, r²SCAN+rVV10's values differed by a median 0.013 eV (1%). But three of those searches ended with another path or site, and had values up to fourfold, or 1.5 eV, apart. RPBE has no dispersion term, so can put a state that dispersion binds, as it does a large adsorbed molecule, far too high. The methods' agreement is therefore also counted without it."}, {"for": ["H₂O₂", "H₂S", "N₂H₄"], "about": "Plane-wave PAW DFT on slabs in VASP 6.6.1, with no zero-point terms. A learned potential proposed the structures, r²SCAN+rVV10 converged them, and any other method is a single point on those. This sort of step missed our check against measurements. Against 4 measured apparent activation energies, of silanes with silica's OH and of water with Al–CH₃, with zero-point terms added, r²SCAN+rVV10 was off by 0.27 eV on average (31% of their mean size), and too low in 2. On the same structures the error was 0.26 eV (30%) in HSE06-D3(BJ), 0.28 eV (33%) in rev-vdW-DF2, 0.48 eV (56%) in RPBE. Of 5 differences over 0.3 eV between those cases, r²SCAN+rVV10 had the right sign in 3, and was off by 0.45 eV (55%) on average. One reference was measured in supercritical CO₂, and one is our slope through two measured rates. No barrier of a metal precursor, or on a nitride, was checked. As a rough test of energies, one molecule's ligand exchanges in r²SCAN+rVV10 released this share of a whole cycle's measured heat, which includes the film's condensation: 72% for Al₂O₃. These checks, and any counts of repeated searches, are from calculations in our DFT code, another code. On our DFT code's structures for 81 cases, VASP's barriers and energies differed from that code's by a mean 0.016 eV in r²SCAN+rVV10 (1.4% of their mean size), by 0.009 eV or less in HSE06-D3(BJ) and RPBE (under 1%), and by 0.031 eV in rev-vdW-DF2 (3%). In the 38 quickest of 64 cases that were repeated whole, r²SCAN+rVV10's values differed by a median 0.013 eV (1%). But three of those searches ended with another path or site, and had values up to fourfold, or 1.5 eV, apart. RPBE has no dispersion term, so can put a state that dispersion binds, as it does a large adsorbed molecule, far too high. The methods' agreement is therefore also counted without it. A value “on a cluster” is a hybrid's on the slab, corrected to the named method on a cluster that is cut from it, and so isn't independent of that hybrid's."}], "members": [{"member": "H₂", "note": "Its own record lists a doubt.", "r²SCAN+rVV10": -0.09, "HSE06-D3(BJ)": -0.11, "rev-vdW-DF2": -0.1, "RPBE": 0.02}, {"member": "H₂O₂", "note": "Its own record lists a doubt.", "r²SCAN+rVV10": -0.99, "HSE06-D3(BJ)": -0.85, "rev-vdW-DF2": -0.89, "RPBE": -0.23, "ωB97M-V on a cluster": -0.81}, {"member": "H₂S", "note": "Its own record lists a doubt. Its barrier is out of a deeper well, in which a bond has already changed.", "r²SCAN+rVV10": -0.5, "HSE06-D3(BJ)": -0.51, "rev-vdW-DF2": -0.48, "RPBE": 0.05, "ωB97M-V on a cluster": -0.47}, {"member": "N₂H₄", "note": "Its own record lists a doubt.", "r²SCAN+rVV10": -0.94, "HSE06-D3(BJ)": -0.88, "rev-vdW-DF2": -0.92, "RPBE": -0.3, "ωB97M-V on a cluster": -0.82}], "agreement": {"margin": 0.03, "all methods but RPBE and ωB97M-V on a cluster": {"on_each_member's_sign": {"agree": 4, "disagree": 0}, "on_each_pair's_order": {"agree": 5, "disagree": 0, "too_close_to_tell": 1}}, "all methods": {"on_each_member's_sign": {"agree": 2, "disagree": 1, "too_close_to_tell": 1}, "on_each_pair's_order": {"agree": 4, "disagree": 1, "too_close_to_tell": 1}}, "HSE06-D3(BJ) against r²SCAN+rVV10": {"on_each_member's_sign": {"agree": 4, "disagree": 0}, "on_each_pair's_order": {"agree": 5, "disagree": 0, "too_close_to_tell": 1}, "mean_difference": 0.0425, "mean_absolute_difference_as_percent_of_the_mean_size": 9.1, "mean_absolute_difference_in_changes_between_members_as_percent_of_their_mean_size": 17.5}, "rev-vdW-DF2 against r²SCAN+rVV10": {"on_each_member's_sign": {"agree": 4, "disagree": 0}, "on_each_pair's_order": {"agree": 5, "disagree": 0, "too_close_to_tell": 1}, "mean_difference": 0.0325, "mean_absolute_difference_as_percent_of_the_mean_size": 6.0, "mean_absolute_difference_in_changes_between_members_as_percent_of_their_mean_size": 10.5}, "RPBE against r²SCAN+rVV10": {"on_each_member's_sign": {"agree": 2, "disagree": 1, "too_close_to_tell": 1}, "on_each_pair's_order": {"agree": 4, "disagree": 1, "too_close_to_tell": 1}, "mean_difference": 0.515, "mean_absolute_difference_as_percent_of_the_mean_size": 81.7, "mean_absolute_difference_in_changes_between_members_as_percent_of_their_mean_size": 65.0}, "ωB97M-V on a cluster against r²SCAN+rVV10": {"on_each_member's_sign": {"agree": 3, "disagree": 0}, "on_each_pair's_order": {"agree": 2, "disagree": 0, "too_close_to_tell": 1}, "mean_difference": 0.11, "mean_absolute_difference_as_percent_of_the_mean_size": 13.6, "mean_absolute_difference_in_changes_between_members_as_percent_of_their_mean_size": 30.6}}}, {"quantity": "the reaction energy, in eV", "methods_and_checks": [{"for": ["H₂"], "about": "Plane-wave PAW DFT on slabs in VASP 6.6.1, with no zero-point terms. A learned potential proposed the structures, r²SCAN+rVV10 converged them, and any other method is a single point on those. This sort of step missed our check against measurements. Against 4 measured apparent activation energies, of silanes with silica's OH and of water with Al–CH₃, with zero-point terms added, r²SCAN+rVV10 was off by 0.27 eV on average (31% of their mean size), and too low in 2. On the same structures the error was 0.26 eV (30%) in HSE06-D3(BJ), 0.28 eV (33%) in rev-vdW-DF2, 0.48 eV (56%) in RPBE. Of 5 differences over 0.3 eV between those cases, r²SCAN+rVV10 had the right sign in 3, and was off by 0.45 eV (55%) on average. One reference was measured in supercritical CO₂, and one is our slope through two measured rates. No barrier of a metal precursor, or on a nitride, was checked. As a rough test of energies, one molecule's ligand exchanges in r²SCAN+rVV10 released this share of a whole cycle's measured heat, which includes the film's condensation: 72% for Al₂O₃. These checks, and any counts of repeated searches, are from calculations in our DFT code, another code. On our DFT code's structures for 81 cases, VASP's barriers and energies differed from that code's by a mean 0.016 eV in r²SCAN+rVV10 (1.4% of their mean size), by 0.009 eV or less in HSE06-D3(BJ) and RPBE (under 1%), and by 0.031 eV in rev-vdW-DF2 (3%). In the 38 quickest of 64 cases that were repeated whole, r²SCAN+rVV10's values differed by a median 0.013 eV (1%). But three of those searches ended with another path or site, and had values up to fourfold, or 1.5 eV, apart. RPBE has no dispersion term, so can put a state that dispersion binds, as it does a large adsorbed molecule, far too high. The methods' agreement is therefore also counted without it."}, {"for": ["H₂O₂", "H₂S", "N₂H₄"], "about": "Plane-wave PAW DFT on slabs in VASP 6.6.1, with no zero-point terms. A learned potential proposed the structures, r²SCAN+rVV10 converged them, and any other method is a single point on those. This sort of step missed our check against measurements. Against 4 measured apparent activation energies, of silanes with silica's OH and of water with Al–CH₃, with zero-point terms added, r²SCAN+rVV10 was off by 0.27 eV on average (31% of their mean size), and too low in 2. On the same structures the error was 0.26 eV (30%) in HSE06-D3(BJ), 0.28 eV (33%) in rev-vdW-DF2, 0.48 eV (56%) in RPBE. Of 5 differences over 0.3 eV between those cases, r²SCAN+rVV10 had the right sign in 3, and was off by 0.45 eV (55%) on average. One reference was measured in supercritical CO₂, and one is our slope through two measured rates. No barrier of a metal precursor, or on a nitride, was checked. As a rough test of energies, one molecule's ligand exchanges in r²SCAN+rVV10 released this share of a whole cycle's measured heat, which includes the film's condensation: 72% for Al₂O₃. These checks, and any counts of repeated searches, are from calculations in our DFT code, another code. On our DFT code's structures for 81 cases, VASP's barriers and energies differed from that code's by a mean 0.016 eV in r²SCAN+rVV10 (1.4% of their mean size), by 0.009 eV or less in HSE06-D3(BJ) and RPBE (under 1%), and by 0.031 eV in rev-vdW-DF2 (3%). In the 38 quickest of 64 cases that were repeated whole, r²SCAN+rVV10's values differed by a median 0.013 eV (1%). But three of those searches ended with another path or site, and had values up to fourfold, or 1.5 eV, apart. RPBE has no dispersion term, so can put a state that dispersion binds, as it does a large adsorbed molecule, far too high. The methods' agreement is therefore also counted without it. A value “on a cluster” is a hybrid's on the slab, corrected to the named method on a cluster that is cut from it, and so isn't independent of that hybrid's."}], "members": [{"member": "H₂", "note": "Its own record lists a doubt.", "r²SCAN+rVV10": 0.95, "HSE06-D3(BJ)": 0.82, "rev-vdW-DF2": 0.94, "RPBE": 0.04}, {"member": "H₂O₂", "note": "Its own record lists a doubt.", "r²SCAN+rVV10": -1.07, "HSE06-D3(BJ)": -0.94, "rev-vdW-DF2": -1.02, "RPBE": -1.43}, {"member": "H₂S", "note": "Its own record lists a doubt. Its barrier is out of a deeper well, in which a bond has already changed.", "r²SCAN+rVV10": -0.51, "HSE06-D3(BJ)": -0.58, "rev-vdW-DF2": -0.47, "RPBE": -1.02}, {"member": "N₂H₄", "note": "Its own record lists a doubt.", "r²SCAN+rVV10": -0.33, "HSE06-D3(BJ)": -0.28, "rev-vdW-DF2": -0.3, "RPBE": -0.61}], "agreement": {"margin": 0.03, "all methods but RPBE": {"on_each_member's_sign": {"agree": 4, "disagree": 0}, "on_each_pair's_order": {"agree": 6, "disagree": 0}}, "all methods": {"on_each_member's_sign": {"agree": 4, "disagree": 0}, "on_each_pair's_order": {"agree": 6, "disagree": 0}}, "HSE06-D3(BJ) against r²SCAN+rVV10": {"on_each_member's_sign": {"agree": 4, "disagree": 0}, "on_each_pair's_order": {"agree": 6, "disagree": 0}, "mean_difference": -0.005, "mean_absolute_difference_as_percent_of_the_mean_size": 13.3, "mean_absolute_difference_in_changes_between_members_as_percent_of_their_mean_size": 14.4}, "rev-vdW-DF2 against r²SCAN+rVV10": {"on_each_member's_sign": {"agree": 4, "disagree": 0}, "on_each_pair's_order": {"agree": 6, "disagree": 0}, "mean_difference": 0.0275, "mean_absolute_difference_as_percent_of_the_mean_size": 4.5, "mean_absolute_difference_in_changes_between_members_as_percent_of_their_mean_size": 3.0}, "RPBE against r²SCAN+rVV10": {"on_each_member's_sign": {"agree": 4, "disagree": 0}, "on_each_pair's_order": {"agree": 6, "disagree": 0}, "mean_difference": -0.515, "mean_absolute_difference_as_percent_of_the_mean_size": 72.0, "mean_absolute_difference_in_changes_between_members_as_percent_of_their_mean_size": 32.7}}}]}